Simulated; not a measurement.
{"formula": "EuHf(BO3)2", "space_group": "R-3", "property": "Mössbauer parameters", "of": {"nucleus": "151Eu"}, "method": {"name": "r²SCAN", "program": "dft", "known_error": "In our tests its isomer shifts missed 26 measured ones by 1.3 mm/s on average, of a range of 14."}, "notes": ["The parameters are for atoms at rest. Velocities are for the γ ray of 21.54 keV. The coupling is eQVzz, for the ground level's tabulated quadrupole moment Q of +903 mb (Stone, IAEA, INDC(NDS)-0833, 2021).", "The isomer shift is against EuF₃, from the density at the nucleus by a straight line that is fitted to the measured shifts of 26 sites. It spreads the shifts of Eu(II) about half as widely again as they are measured. For Eu(III) it has held only in oxides and a fluoride. Beside Cl and Br, r²SCAN left that ion partly divalent, and its shift 4 mm/s too low. We haven't compared this nucleus's calculated couplings with measured ones.", "Spin–orbit coupling is left out, which can move the gradients at and beside Eu and Hf. In our tests it moved some heavy elements' by next to nothing, and Bi's in Bi₂Se₃ by over half.", "The gradients are those of the magnetic state, whose order, uneven filling of the orbitals or slight distortion can give a site a gradient or an asymmetry that the structure's symmetry forbids.", "The line was fitted to shifts from −13.6 to +0.8 mm/s, so one outside that range may be further off.", "The remaining notes are on the crystal's structure and ground state.", "r²SCAN can make the volume of a compound of divalent Eu 5% too small.", "r²SCAN puts europium's filled 4f states too high, so the real gap may be much wider than r²SCAN's.", "With spin–orbit coupling a gap in r²SCAN is usually too narrow, so it needn't be nearer the real one than the gap without.", "r²SCAN can choose the wrong magnetic order, or give one to a crystal that really has none."], "caution": "The crystal's structure or ground state is in some doubt; see the notes after the results.", "structure": {"cell": {"a": 5.032, "c": 16.551}, "sites": [["Eu", "3a", 0, 0, 0], ["Hf", "3b", 0, 0, 0.5], ["B", "6c", 0, 0, 0.2398], ["O", "18f", 0.0363, 0.4263, 0.9077]], "relaxed_in": "r²SCAN", "starting_structure": "a calculated one from the Open Quantum Materials Database"}, "values": {"sites": {"Eu": {"isomer_shift_mm_per_s": -14.5, "quadrupole_coupling_mm_per_s": -5.16, "Vzz_1e21_V_per_m2": -4.11, "asymmetry": 0, "Vzz_axis": "along c"}}}, "ground_state": {"method": "r²SCAN", "program": "dft", "energy_above_hull_meV_per_atom": 0, "magnetic_order": "ferromagnetic", "kind_of_order_is_decided_in_this_method": false}, "notes_on_the_results": {"notes": ["No hyperfine field is given, since in our tests at Eu and Gd its contact part was 3 to 8 times the whole measured field.", "The remaining notes are on the crystal's structure and ground state.", "The magnetic order is undecided, since the lowest states are too close to rank with confidence.", "The gap depends on the order: in r²SCAN and on the same k-points, another state, with opposed spins and no net moment, has a gap that is 0.06 eV wider."]}, "run_times": {"this_property": ["r²SCAN single point with electric field gradients (10 atoms, 400 k-points, spin-polarised): 26 s on 16 vCPUs (Intel Xeon)."]}}